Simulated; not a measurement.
{"formula": "Cu6SnWS8", "space_group": "F-43m", "property": "point defect", "of": {"defect": "Sn vacancy"}, "method": {"name": "r²SCAN supercell at one k-point, searched from several starting structures in PBEsol, corrected for its size, and set against HSE06's band edges", "program": "VASP 6.6.1, with our DFT code for the band edges and the permittivity, and pydefect 0.10.1 for the correction", "known_error": "This sort of defect wasn't checked systematically, but donors' levels deeper than 0.1 eV were 0.4 eV from measured ones on average, and anion vacancies' 0.6 eV; formation energies were 0.5 eV off for Schottky and Frenkel pairs, nearly all in halides, and a like calculation of neutral oxygen vacancies was 0.8 eV off."}, "notes": ["At a charge of −2 or above, the vacancy's holes can bond the anions around it in many ways. So further starting structures brought those anions together, or moved one towards the empty site. The most promising new structures, if any, were also relaxed in r²SCAN, and count where it finds them clearly lower. A still lower one isn't ruled out.", "The remaining notes are on the crystal's structure and ground state.", "r²SCAN puts Cu's and Ag's filled d levels too high, so such a compound's gap is typically 0.6 to 1.1 eV too narrow, and can close."], "caution": "The crystal's structure or ground state is in some doubt; see the notes after the results.", "structure": {"cell": {"a": 10.808}, "sites": [["Cu", "24f", 0.2515, 0, 0], ["Sn", "4c", 0.25, 0.25, 0.25], ["W", "4a", 0, 0, 0], ["S", "16e", 0.3803, 0.3803, 0.3803], ["S", "16e", 0.8795, 0.8795, 0.8795]], "relaxed_in": "r²SCAN", "starting_structure": "a calculated one from the Materials Cloud three-dimensional crystals database, as copied in the data set Massive Atomic Diversity"}, "values": {"host_band_gap_eV": 1.6, "stable_charges": null, "transition_levels": [{"charges": "+2/+1", "above_valence_band_eV": null, "below_conduction_band_eV": null}, {"charges": "+1/0", "above_valence_band_eV": null, "below_conduction_band_eV": null}, {"charges": "0/-3", "above_valence_band_eV": null, "below_conduction_band_eV": null}], "formation_energy_with_fermi_level_at_valence_band_top_eV": {"+2": 1.4, "+1": 1.97, "0": null, "-2": 5.36, "-3": null}, "formation_energy_with_fermi_level_in_mid_gap_eV": null, "growth_for_these_energies": {"favours_the_defect": "most", "chemical_potentials_from_elements_at_0_K_eV": {"Sn": -1.72}, "in_equilibrium_with": ["solid WS₂ from the Materials Project", "solid CuS from the Materials Project"]}, "opposite_growth": {"chemical_potentials_from_elements_at_0_K_eV": {"Sn": -0.17}, "in_equilibrium_with": ["elemental Cu", "solid WS₂ from the Materials Project", "solid Cu₃SnS₄ from Alexandria"], "adds_to_formation_energy_eV": 1.55}, "unpaired_electrons": {"+2": 0, "+1": 1, "0": 0, "-3": 1}}, "ground_state": {"method": "r²SCAN", "program": "our DFT code", "energy_above_hull_meV_per_atom": 0, "magnetic_order": "none"}, "notes_on_the_results": {"notes": ["Charges from +4 to −4 were calculated, in a supercell of 64 atoms whose images lie 10.8 Å apart. There, at one mean-value k-point, away from Γ, VASP relaxed 49 defect structures with PBEsol, and then, with r²SCAN, the best at each charge that the defect held. A relaxation stops, often at its first step in the second functional, once it is predicted to gain under 4 meV more in the first or 8 meV in the second, and that gain is counted. One that runs out of steps may have up to 50 meV left. The size correction (after Kumagai and Oba) uses a static permittivity of 8.4.", "Aligned by the mean electrostatic potential, HSE06's valence-band top lies 0.66 eV below r²SCAN's, and its conduction-band bottom 0.14 eV above r²SCAN's, whose gap is 0.80 eV with the supercell's settings. These values leave out spin–orbit coupling, which narrows the ground state's gap by 0.03 eV. Unless it is said below, a deep level stays put while those edges move, so its depth changes by that edge's shift.", "At a charge of −3, with one unpaired electron and 36% of the atoms' spin on three S, its 4 nearest S (at first 2.44 Å away) move about 0.1 Å inwards. At a charge of 0, one S atom nearby moves 2.2 Å, into the empty site, and then has 2 S at 2.13 Å. At a charge of +1, with one unpaired electron and 60% of the atoms' spin on three S, one S atom nearby moves 2.6 Å, into the empty site, and then has 3 S at 2.16 to 2.45 Å. At a charge of +2, one S atom nearby moves 2.5 Å, into the empty site, and then has 3 S at 2.15 to 2.27 Å.", "At a charge of −2 it or the atoms near it can rearrange, but the best such structure that was found misses being stable by 0.06 eV where it comes nearest: its 4 nearest S (at first 2.44 Å away) move by up to 0.6 Å inwards, and two S have formed a bond of 2.15 Å.", "The following capture's numbers are only for information, and aren't settled, since the energy of one of its two charges isn't. At a charge of 0 the defect can capture a hole from the valence-band top, which frees 0.96 eV. The atoms then move, by 7.6 amu^½ Å in mass-weighted distance, and give 0.01 eV to phonons, so the emission peaks at 0.95 eV. They relax too little within the cell for the phonons' energy to be told from noise, but by a classical estimate the band is 0.05 eV wide at half its height at 300 K. The two states' parabolas cross 22.7 eV up, which is the classical barrier to capture without light. Any error in HSE06's gap passes into these energies.", "A separate search, for the crystal's doping limits or its neutral vacancies, which our DFT code relaxed from a learned potential's guesses, found this defect lower, with a formation energy at the valence-band top of 2.21 eV at a charge of 0 and 3.86 eV at −1. So which charges are stable isn't settled, nor is any level or energy that this undercuts. With the Fermi level at the conduction-band bottom, Cu on Sn's site and a distant vacancy of Cu together cost 2.2 eV less, so there this vacancy may turn into such a pair. The closed shell at a charge of −4 didn't come out stable, but may be, since in r²SCAN the size correction and the valence-band top's move to HSE06's come to over two thirds of its level's height.", "These numbers aren't settled, and are only for information. The charges that came out stable are +2, +1, 0 and −3. With the Fermi level at the valence-band top, the formation energy came out at 2.93 eV at a charge of 0, 4.52 eV at −1, 6.48 eV at −3 and 8.72 eV at −4. Counted from the valence-band top, the runs put the level (+2/+1) at 0.57 eV, the level (+1/0) at 0.96 eV and the level (0/−3) at 1.18 eV. In mid-gap the formation energy came out at 2.77 eV.", "The energy at a charge of −3 and the levels beside it aren't settled, since they turn on whether one of its orbitals shifts with a band edge from r²SCAN to HSE06. The size correction reaches 2.5 eV, so the energy at a charge of −3 is less sure. At a charge of +1 and +2 it has in effect become S on Sn's site beside a vacancy of S. No barrier to that change was calculated, so a plain vacancy may persist, with other levels. Only the nearest neighbours are listed, so longer bonds may be left out.", "The remaining notes are on the crystal's structure and ground state.", "Learned potentials relaxed some other structures of this formula and put them higher, and DFT didn't calculate them, so one may still be lower."]}, "run_times": {"this_property": ["Our DFT code, r²SCAN single point (16 atoms, 3×3×3 k-mesh): 11 s on 4 vCPUs (AMD EPYC).", "Our DFT code, HSE06 single point (16 atoms, 4×4×4 k-mesh): 38 s on 16 vCPUs (AMD EPYC).", "Our DFT code, r²SCAN single point with band energies (16 atoms, 4×4×4 k-mesh, bands at 4 k-points): 13 s on 4 vCPUs (AMD EPYC).", "Our DFT code, r²SCAN DFPT Γ-point phonons, permittivity and Born charges with their ground state (16 atoms, 5×5×5 k-mesh, further k-points of its own for the field's response): 98 s on 16 vCPUs (AMD EPYC).", "pydefect, finite-size charge corrections, 49 runs: 2 to 6 s each on 4 vCPUs, summing to 2.3 min.", "Its runs, timed or not, include those on the perfect crystal, and any on an element, but not those behind its hull of competing phases."]}}